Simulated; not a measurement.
{"formula": "CuMg6CoO8", "space_group": "P4/mmm", "property": "Bader charges", "method": {"name": "r²SCAN+U (U = 2.3 eV on Co), with Bader's analysis of the density", "program": "our DFT code", "known_error": "In our tests on over 100 crystals, our DFT code's and VASP's mean charges of an element differed by 0.01 e in the median, and by about 0.3 e at most, in perchlorates, where our DFT code's match a calculation with all the electrons."}, "notes": ["Sites are numbered by element in the order of the structure's list, and are given only where an element's atoms differ by 0.05 e or more.", "A Bader charge is not an oxidation state: in a salt it's usually smaller, and in an alloy it also counts how the atoms share the space.", "Our own script averages the atoms' charges, and gives any maximum of the density on a bond between two like atoms of a non-metal or metalloid to those atoms.", "Electrons between the atoms, as in an electride, count as an atom's unless the density has a maximum there.", "The remaining notes are on the crystal's structure and ground state.", "r²SCAN binds monovalent Cu in oxides too weakly against divalent Cu and the metal, by about 0.1 eV for each Cu atom in our test against measurement. So it makes Cu₂O unstable against CuO and Cu, though the real one is stable.", "r²SCAN+U can choose the wrong magnetic order, or give one to a crystal that really has none."], "caution": "The crystal's structure or ground state is in some doubt; see the notes after the results.", "values": {"mean_charges_e": {"Cu": 1.08, "Mg": 1.75, "Co": 1.34, "O": -1.61}, "charges_of_unlike_sites_e": {"O1": -1.6, "O2": -1.55, "O3": -1.56, "O4": -1.74}, "mean_basin_volumes_Å3": {"Cu": 8.7, "Mg": 4.5, "Co": 8.7, "O": 13.1}}, "structure": {"cell": {"a": 4.221, "c": 8.386}, "sites": [["Cu", "1a", 0, 0, 0], ["Mg", "1c", 0.5, 0.5, 0], ["Mg", "1d", 0.5, 0.5, 0.5], ["Mg", "4i", 0, 0.5, 0.2481], ["Co", "1b", 0, 0, 0.5], ["O", "2e", 0, 0.5, 0.5], ["O", "2f", 0, 0.5, 0], ["O", "2g", 0, 0, 0.2495], ["O", "2h", 0.5, 0.5, 0.2501]], "relaxed_in": "r²SCAN+U (U = 2.3 eV on Co)", "starting_structure": "a calculated one from the Materials Project"}, "ground_state": {"method": "r²SCAN+U", "program": "our DFT code", "energy_above_hull_meV_per_atom": 21, "magnetic_order": "ferrimagnetic"}, "notes_on_the_results": {"notes": ["The remaining notes are on the crystal's structure and ground state.", "The ground state's Fermi level lies about 1.2 eV below a gap of about 0.4 eV, with 1 hole between them for every 16 atoms.", "The crystal comes out as a metal with its U, which suits insulators: a U favours moments, and an order of charges or orbitals that would open a gap can be missed."]}, "run_times": {"this_property": ["Our DFT code, r²SCAN+U single point with Bader charges (16 atoms, 1,440 k-points, spin-polarised): 1.8 min on 16 vCPUs (AMD EPYC)."]}}